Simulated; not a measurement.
{"formula": "Hf2V3Co", "space_group": "R-3m", "property": "electron–phonon coupling and superconductivity", "method": {"name": "Harmonic phonons and their coupling to the electrons by linear response in PBEsol, with spin–orbit coupling, and then the isotropic Eliashberg equations, with an assumed μ* of 0.13, the conventional value (arXiv:cond-mat/9604124), which we take at the phonons' root mean square energy", "program": "dft", "known_error": "In our tests on 11 heavy superconductors it gave 0.4 to 3.4 times the measured transition temperatures, and typically 0.8 times."}, "notes": ["The mesh of phonons stands for a supercell 12 Å wide. The electrons' smearing of 0.4 eV, with which the phonons were calculated, can hide a weak charge-density wave. For the sums over the Fermi surface, the phonons and their coupling were interpolated onto a much denser mesh.", "A transition temperature of zero means that none was found down to 0.1 K.", "It's in PBEsol since we don't run r²SCAN's linear response with spin–orbit coupling."], "caution": "Some of these results are doubtful; see the notes after them.", "structure": {"cell": {"a": 5.096, "c": 12.352}, "sites": [["Hf", "6c", 0, 0, 0.3744], ["V", "9d", 0.5, 0, 0.5], ["Co", "3a", 0, 0, 0]], "relaxed_in": "r²SCAN", "starting_structure": "a calculated one from the Alexandria database"}, "values": {"electron_phonon_coupling_lambda": 0.28, "lambda_by_the_element_that_moves": {"Hf": 0.1, "V": 0.14, "Co": 0.04}, "three_lowest_branches_share_of_lambda_percent": 22, "most_strongly_coupled_share_of_the_zone_that_gives_half_of_lambda_percent": 40, "superconducting_temperature_K": 0.0, "superconducting_temperature_at_other_mu_star_K": {"0.10": 0, "0.16": 0}, "superconducting_temperature_anisotropic_K": 0.0, "sommerfeld_coefficient_with_phonon_enhancement_mJ_per_K2_per_mol_of_formula_units": 12, "states_of_both_spins_at_fermi_level_per_eV_per_atom": 0.64, "plasma_energy_eV": 2.7, "root_mean_square_fermi_speed_1e6_m_per_s": 0.26, "coupling_weighted_logarithmic_mean_phonon_energy_meV": 19, "coupling_weighted_root_mean_square_phonon_energy_meV": 22, "lambda_times_mean_square_phonon_energy_meV2": 140, "phonon_energy_below_which_half_of_lambda_lies_meV": 19, "highest_phonon_energy_meV": 41}, "ground_state": {"method": "r²SCAN", "program": "dft", "energy_above_hull_meV_per_atom": 0, "magnetic_order": "none"}, "notes_on_the_results": {"notes": ["The values aren't for the structure given, but for the one to which it relaxes again in PBEsol without spin–orbit coupling, where its volume is 2.4% smaller.", "With an eighth of the points on the mesh for the Fermi surface, λ comes out within 1%. The density of states on the mesh for the Fermi surface is 7% below the converged one, so λ is probably about as much too low. The figure that is given for the states at the Fermi level is the converged one, and not the mesh's. There were 2 runs, in which the phonons' mesh, the k-points and the Fermi surface's mesh stood for supercells of the following widths. At 12, 37 and 99 Å, the Fermi surface wasn't well resolved, and λ was 0.28. The run at 12, 37 and 148 Å gave this result. The phonons' own mesh wasn't refined. At q = (0, 0, 1.5) and q = (0.5, 0, 0.5) in the reciprocal axes of the cell that is given, where a distortion would double the primitive cell, the phonons are merely interpolated, so an instability there could be missed."]}, "run_times": {"this_property": ["PBEsol single point, 2 runs (6 atoms): 5 s (98 k-points) and 12 s (1,024 k-points) on 4 vCPUs (Intel Xeon).", "PBEsol relaxation (6 atoms, 432 k-points, 6 steps): 18 s on 4 vCPUs (Intel Xeon).", "PBEsol+SOC DFPT electron–phonon coupling with its ground state, Boltzmann resistivity and Eliashberg equations, 2 runs (6 atoms, 432 k-points, 16-point q-mesh): 2.0 h (8,192-point fine k- and q-mesh) and 2.4 h (27,648-point fine k- and q-mesh) on 60 vCPUs (Intel Xeon).", "Together these used 265 vCPU-hours."]}}